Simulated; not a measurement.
{"formula": "CeBi2O4Te", "space_group": "P4/mmm", "property": "magnetic ground state among collinear orders", "method": {"name": "r²SCAN+U (U = 1 eV on Ce)", "program": "dft", "known_error": "On oxides and halides of Ce and uranium we have tested it on only two measured magnets, which are too few to give its error."}, "notes": ["The moments are spins alone, and a site's is that within a sphere whose radius is about 0.4 of its atom's shortest bond.", "The values with spin–orbit coupling rest on a further run, with no atom moved and the spins started along c. All the others leave it out.", "The polarisation is averaged over about 0.1 eV."], "caution": "Some of these results are doubtful; see the notes after them.", "values": {"magnetic_order": "ferromagnetic", "kind_of_order_is_decided_in_this_method": false, "net_moment_μB_per_formula_unit": 0.08, "magnetisation_T": 0.007, "site_moments_μB": {"Ce": 0.1}, "spin_polarisation_at_fermi_level_percent": 80, "with_spin_orbit": {"net_spin_moment_μB_per_formula_unit": 0.02}, "without_it_on_the_same_k_points": {"net_spin_moment_μB_per_formula_unit": 0.09}, "list_of_orders": [{"order": "parallel spins", "energy_meV_per_magnetic_atom": 0}, {"order": "no moments", "energy_meV_per_magnetic_atom": 3.1}]}, "structure": {"cell": {"a": 3.926, "c": 9.26}, "sites": [["Ce", "1a", 0, 0, 0], ["Bi", "2h", 0.5, 0.5, 0.2794], ["O", "4i", 0, 0.5, 0.1469], ["Te", "1b", 0, 0, 0.5]], "relaxed_in": "r²SCAN+U (U = 1 eV on Ce)", "starting_structure": "a calculated one from the Alexandria database"}, "ground_state": {"method": "r²SCAN+U", "program": "dft", "energy_above_hull_meV_per_atom": 19}, "notes_on_the_results": {"notes": ["By their coarse meshes of k-points, the list's energies can be several meV off.", "The magnetic order is undecided, since no order with opposed spins was tried. The values are for parallel spins.", "This is the lowest state found from two collinear starts. The list's distances and energies, per Ce, are from rougher runs with fewer k-points, on the structure relaxed from parallel spins. With the two compared states relaxed and with the full k-points, the best other state lies 1.0 meV per Ce higher.", "The crystal comes out as a metal with its U, which suits insulators: a U favours moments, and an order of charges or orbitals that would open a gap can be missed.", "Spin–orbit coupling takes the ground state's density of states at the Fermi level from 0.32 to 0.18 per eV per atom.", "The moments vanish in a run with spin–orbit coupling, so the magnetic order that is given may exist only without it."]}}